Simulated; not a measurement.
{"film": "amorphous MgSiO₃", "guest": "Au", "method": "Plane-wave PAW DFT in our DFT code, at Γ, in fixed periodic cells with one added atom of the guest. Many starts were proposed by a learned potential, and r²SCAN found every structure here, with a cutoff of 330 eV, coarse grids and a held total spin. Energies are single points at those structures, with a free spin and the program's search for lower electronic states, in r²SCAN, r²SCAN+rVV10 and PBEsol at 570 eV, and in HSE06 and DD-PBE0 at 510 eV. (The cutoffs are smooth, and the program's warnings quote their upper ends, 10% higher.) Another method may prefer another site, spin or path than r²SCAN's. DD-PBE0 is PBE0 with 1/ε∞ of exact exchange, here 0.4. A full shell with a wide gap was tested for a magnetic state only in r²SCAN. There is no spin–orbit coupling, and no thermal or zero-point term. A cell's highest filled and lowest empty Kohn–Sham levels are given where they lie at the guest, shifted for its images, which can put them outside the gap.", "cells": "The film is modelled by 5 periodic cells, with no surface, which were chosen from 8 for a low energy and a wide gap. They were quenched from the melt, with springs to keep hot anions from pairing: 5 by the learned potential NEP89, under 1 GPa, at a median of about 9 K/ps. The learned potential PET-MAD-S 1.6 then annealed each briefly and kept whichever of 210 or more local disturbances lowered it, and r²SCAN+rVV10 relaxed it to zero stress. This record uses 2 of them.", "check_against_measurements": "We found no measured energy of solution or charge level to check these against. Ten ions' bonds in silica, two silicate glasses and As₂Se₃ were a mean of 3.7% from those in X-ray absorption, and mostly too long, which missed our mark of 3%. The measured ions have compensating charges nearby, which these lack, and six are in a glass of another composition.", "known_errors": "Cells scatter by a median 0.14 eV, and in 10 trials another seed's first search moved the stablest energy by a mean of 0.15 eV (each about 6% of a typical one), and at worst by 0.65 eV. In cells four times as large, 9 energies at charge +1 moved by a mean of 0.02 eV (about 1%), 16 at +2 by 0.10 eV (2%), and 10 at higher charges by 0.25 eV (5%), and at worst by 0.53 eV. About a tenth of charged sites have a potential that is centred away from the guest, and can be further off. VASP's r²SCAN, at the same structures, differed from 21 energies of solution by a mean of 0.04 eV (1.5%). A search twice as hard found a site over 0.1 eV lower for 16 of 81 charges, and ended that much higher for 3. Real films have rarer and deeper sites, and other defects, than a few small cells do, and their density may differ.", "film_alone": {"atoms_in_a_cell": {"Mg": 22, "O": 66, "Si": 22}, "density_g_per_cm3": 2.81, "r²SCAN_permittivity_at_Γ_as_a_median_of_three_cells": {"static": 7.14, "optical": 2.53}, "gap_at_Γ_eV": {"r²SCAN": 4.49, "r²SCAN+rVV10": 4.39, "PBEsol": 3.8, "HSE06": 5.57, "DD-PBE0": 7.84}}, "definitions": "An energy of solution is that of moving one atom from its own crystal (fcc Au, relaxed in each semilocal method on a dense mesh), or from the vacuum, to the lowest site found in a cell. Any electrons go to or from the middle of that method's gap. A real contact sets another Fermi level, and each eV higher adds the charge × 1 eV, so a negative energy needn't mean that the metal dissolves. A charge is the whole cell's, and needn't be the guest's oxidation state. Its images are corrected by Kumagai and Oba's scheme. Charges from −1 to +3 were tried. A learned potential relaxed over 100 starts in a cell, in its voids and its bonds, and at each charge r²SCAN relaxed the lowest few and some others. In cell 1 r²SCAN also started from low sites found there for Pt and Mn. In cell 2 r²SCAN also started from low sites found there for Al and Zn. The guest replaces no atom, so a slow reaction with the film could end lower. A charge has values only if r²SCAN leaves no loose electron, hole or spin in the film in at least half of the cells, though the film's own bonds may take up or give a pair of electrons. A level under 0 or over the gap lies in a band. Two of the film's atoms count as bonded up to 0.33 Å over their covalent radii's sum, unless both are Si, Ge, B or P and they share two or more N, O or C neighbours. A bond is listed as broken or made only if their distance also changes by over 0.5 Å, and a metal's contacts with metals, Si or Ge aren't listed.", "stablest_charge_at_mid-gap": {"r²SCAN": "+1", "r²SCAN+rVV10": "+1", "PBEsol": "+1", "HSE06": "+1", "DD-PBE0": "+1"}, "its_mean_energy_of_solution_eV": {"from_its_crystal": {"r²SCAN": 1.53, "r²SCAN+rVV10": 1.44, "PBEsol": 1.59}, "from_the_free_atom": {"r²SCAN": -1.89, "r²SCAN+rVV10": -2.38, "PBEsol": -2.14, "HSE06": -1.55, "DD-PBE0": -1.74}}, "references'_moments_μB": {"the_free_atom": 1.0}, "mean_charge_levels_over_the_valence_edge_eV": {"r²SCAN": {"+3/+1": 0.0, "+1/−1": 2.44}, "r²SCAN+rVV10": {"+3/+1": -0.01, "+1/−1": 2.43}, "PBEsol": {"+3/+1": -0.05, "+1/−1": 2.18}, "HSE06": {"+3/+1": 0.8, "+1/−1": 3.39}, "DD-PBE0": {"+3/+1": 2.05, "+1/−1": 4.83}}, "methods_agree_on": {"the_stablest_charge": true, "the_sign_from_its_crystal": true, "the_sign_from_the_free_atom": true}, "by_charge": {"−1": {"mean_from_its_crystal_eV": {"r²SCAN": 1.92, "r²SCAN+rVV10": 1.91, "PBEsol": 2.16}, "mean_from_the_free_atom_eV": {"r²SCAN": -1.5, "r²SCAN+rVV10": -1.91, "PBEsol": -1.57, "HSE06": -0.34, "DD-PBE0": 0.09}, "r²SCAN_lowest_sites": {"cell 1": {"from_its_crystal_eV": 2.23, "charge_correction_in_that_eV": 0.26, "film's_bonds_changed": {"broken": {"Mg–O": 1}, "made": {"Mg–O": 2}}, "neighbours_Å": "Mg 2.61, Mg 2.84, Mg 3.00, Mg 3.03", "guest's_Bader_charge_e": -0.82, "cell's_moment_μB": 0, "highest_filled_level": {"over_the_film's_valence_edge_eV": 1.64, "share_on_the_guest": 0.49}, "atoms_within_3.6_Å_of_the_guest_xyz": "Mg -0.41 2.58 0.02; Mg -1.99 -0.12 2.02; O -0.86 0.12 -2.73; O -0.94 -1.76 2.14; Mg -2.22 -1.12 -1.67; O 2.75 1.14 0.49; Mg 1.10 -1.58 2.34; O 1.52 -2.64 -0.96; O -3.32 -0.52 0.30; O -1.45 2.67 -1.60; O -0.72 1.05 3.19; O 1.78 0.17 2.97; O -0.85 -2.88 -1.76; O 1.04 3.12 1.22; Si -1.79 1.49 -2.63"}, "cell 2": {"from_its_crystal_eV": 1.61, "charge_correction_in_that_eV": 0.24, "film's_bonds_changed": {"broken": {"Mg–O": 1}}, "neighbours_Å": "Mg 2.65, Mg 2.71, Mg 2.98", "guest's_Bader_charge_e": -0.79, "cell's_moment_μB": 0, "highest_filled_level": {"over_the_film's_valence_edge_eV": 1.23, "share_on_the_guest": 0.51}, "atoms_within_3.6_Å_of_the_guest_xyz": "Mg -0.82 -1.10 2.27; Mg 1.92 -1.89 0.30; O 1.26 0.35 -2.39; Mg -1.24 -1.18 -2.45; O -2.44 1.39 1.05; O -0.87 -2.67 -1.22; O 1.10 -1.23 2.60; O -3.05 0.32 -1.40; O -0.38 1.84 2.83; Si -2.98 1.69 -0.49; O -0.85 -3.08 1.37; O 2.73 -1.69 -1.50; O -1.97 2.68 -1.21; Si 2.03 -1.02 -2.77"}}}, "0": {"mean_from_its_crystal_eV": {"r²SCAN": 2.44, "r²SCAN+rVV10": 2.38, "PBEsol": 2.63}, "mean_from_the_free_atom_eV": {"r²SCAN": -0.98, "r²SCAN+rVV10": -1.44, "PBEsol": -1.1, "HSE06": -0.21, "DD-PBE0": -0.1}, "r²SCAN_lowest_sites": {"cell 1": {"from_its_crystal_eV": 2.37, "film's_bonds_changed": {"made": {"Mg–O": 2}}, "neighbours_Å": "O 2.28, Mg 2.90, Mg 3.11, Mg 3.31", "guest's_Bader_charge_e": -0.18, "cell's_moment_μB": 1.0, "guest's_Hirshfeld_moment_μB": 0.52, "highest_filled_level": {"over_the_film's_valence_edge_eV": 1.68, "share_on_the_guest": 0.49}, "lowest_empty_level": {"over_the_film's_valence_edge_eV": 2.77, "share_on_the_guest": 0.5}, "atoms_within_3.6_Å_of_the_guest_xyz": "O -0.68 -0.32 -2.16; O 2.66 0.71 0.36; Mg -2.05 -0.60 1.96; O -0.94 -2.21 1.96; Mg -0.51 3.06 -0.24; O 0.99 2.78 1.04; O -1.54 2.26 -1.68; Si -1.72 0.92 -2.55; O 1.72 -0.31 2.81; Mg 1.10 -2.12 2.30; Mg -2.34 -1.70 -1.67; Si 2.52 2.21 0.97; O -0.79 0.42 3.37; O -3.33 -1.05 0.23; O 1.52 -3.08 -1.03"}, "cell 2": {"from_its_crystal_eV": 2.52, "film's_bonds_changed": {"broken": {"Mg–O": 9}, "made": {"Mg–O": 9}}, "neighbours_Å": "O 2.21, Mg 3.09", "guest's_Bader_charge_e": -0.1, "cell's_moment_μB": 1.0, "guest's_Hirshfeld_moment_μB": 0.52, "highest_filled_level": {"over_the_film's_valence_edge_eV": 2.38, "share_on_the_guest": 0.5}, "lowest_empty_level": {"over_the_film's_valence_edge_eV": 3.48, "share_on_the_guest": 0.44}, "atoms_within_3.6_Å_of_the_guest_xyz": "O -0.19 -0.08 2.19; O -1.11 -2.14 -1.69; O -1.04 1.89 -2.01; Si -1.20 -1.29 2.52; Mg -2.11 -2.26 0.06; O 2.57 1.70 -0.41; O 2.72 -1.64 -0.07; O -0.71 -2.66 1.70; O 0.42 3.25 -0.19; O 1.86 -1.36 -2.47; Si 1.84 2.78 0.56; O -2.65 -1.13 1.79; Mg -0.26 1.77 2.91; O 1.55 2.39 2.09; Si -0.93 3.25 -1.14; Mg 0.66 -3.01 -1.84; Mg 0.98 0.09 -3.46"}}}, "+1": {"mean_from_its_crystal_eV": {"r²SCAN": 1.53, "r²SCAN+rVV10": 1.44, "PBEsol": 1.59}, "mean_from_the_free_atom_eV": {"r²SCAN": -1.89, "r²SCAN+rVV10": -2.38, "PBEsol": -2.14, "HSE06": -1.55, "DD-PBE0": -1.74}, "r²SCAN_lowest_sites": {"cell 1": {"from_its_crystal_eV": 1.39, "charge_correction_in_that_eV": 0.16, "film's_bonds_changed": {"broken": {"Mg–O": 1}, "made": {"Mg–O": 2}}, "neighbours_Å": "O 2.01, O 2.06, Mg 3.35", "guest's_Bader_charge_e": 0.41, "cell's_moment_μB": 0, "highest_filled_level": {"over_the_film's_valence_edge_eV": -0.34, "share_on_the_guest": 0.43}, "atoms_within_3.6_Å_of_the_guest_xyz": "O -1.68 -0.49 -0.98; O 1.77 0.59 0.87; Si -2.48 0.78 -1.71; Si 1.72 2.12 1.55; Mg 3.12 -0.38 -0.26; O 0.22 2.70 1.63; O 2.34 -0.51 -2.12; O -2.28 2.18 -0.95; Mg 0.59 -0.52 -3.26; O 0.80 -3.22 -0.52; Mg -1.26 3.15 0.38; O 1.02 -0.47 3.39"}, "cell 2": {"from_its_crystal_eV": 1.68, "charge_correction_in_that_eV": 0.09, "film's_bonds_changed": {"broken": {"Mg–O": 8}, "made": {"Mg–O": 6}}, "neighbours_Å": "O 2.01, O 2.11, Mg 3.34", "guest's_Bader_charge_e": 0.45, "cell's_moment_μB": 0, "highest_filled_level": {"over_the_film's_valence_edge_eV": -0.55, "share_on_the_guest": 0.43}, "atoms_within_3.6_Å_of_the_guest_xyz": "O 0.30 -0.61 1.89; O -0.21 1.03 -1.83; Si -0.06 2.61 -1.24; Si -0.58 -1.92 2.29; O 1.38 2.73 -0.42; Mg 0.43 1.17 2.85; O -2.04 -1.83 1.57; O -0.35 -2.78 -1.73; O -1.84 -0.83 -2.61; O -1.39 2.98 -0.46; Mg -1.49 -2.99 -0.10; O 2.21 1.63 1.92; Si -1.48 0.71 -2.93; Si 2.67 2.06 0.45; O -1.26 2.38 2.18; O 3.36 0.95 -0.52; O 0.01 -3.22 1.45"}}}, "+2": {"mean_from_its_crystal_eV": {"r²SCAN": 3.81, "r²SCAN+rVV10": 3.67, "PBEsol": 3.58}, "mean_from_the_free_atom_eV": {"r²SCAN": 0.38, "r²SCAN+rVV10": -0.15, "PBEsol": -0.15, "HSE06": 0.75, "DD-PBE0": 0.5}, "r²SCAN_lowest_sites": {"cell 1": {"from_its_crystal_eV": 4.34, "charge_correction_in_that_eV": 0.75, "film's_bonds_changed": {"broken": {"Mg–O": 1}, "made": {"Mg–O": 2}}, "neighbours_Å": "O 1.97, O 2.01", "guest's_Bader_charge_e": 0.6, "cell's_moment_μB": 1.0, "guest's_Hirshfeld_moment_μB": 0.23, "lowest_empty_level": {"over_the_film's_valence_edge_eV": -1.03, "share_on_the_guest": 0.25}, "atoms_within_3.6_Å_of_the_guest_xyz": "O -1.65 -0.48 -0.95; O 1.72 0.56 0.88; Si -2.50 0.79 -1.68; Si 1.71 2.11 1.57; O 0.20 2.68 1.64; O 2.34 -0.55 -2.08; Mg 3.16 -0.43 -0.22; O -2.27 2.16 -0.90; O 0.80 -3.23 -0.51; Mg 0.62 -0.56 -3.30; Mg -1.27 3.19 0.42; O 1.04 -0.51 3.40"}, "cell 2": {"from_its_crystal_eV": 3.28, "charge_correction_in_that_eV": 0.44, "film's_bonds_changed": {"broken": {"Mg–O": 22, "Si–O": 1}, "made": {"Mg–O": 21, "Si–O": 1}}, "neighbours_Å": "O 1.99, O 2.04, O 2.21", "guest's_Bader_charge_e": 0.9, "cell's_moment_μB": 1.0, "guest's_Hirshfeld_moment_μB": 0.54, "highest_filled_level": {"over_the_film's_valence_edge_eV": -0.36, "share_on_the_guest": 0.44}, "lowest_empty_level": {"over_the_film's_valence_edge_eV": 0.85, "share_on_the_guest": 0.53}, "atoms_within_3.6_Å_of_the_guest_xyz": "O 0.45 1.13 1.57; O -0.61 -1.51 -1.23; O 0.09 1.41 -1.71; O -1.06 -2.09 1.19; Mg -1.46 -0.10 -2.48; Si -0.79 -2.80 -0.25; Si 1.90 0.66 2.19; O 2.31 -0.89 1.77; O -2.76 1.47 -1.20; O 0.57 -0.78 -3.35; Mg -0.65 0.93 3.37"}}}, "+3": {"mean_from_its_crystal_eV": {"r²SCAN": 6.03, "r²SCAN+rVV10": 5.84, "PBEsol": 5.49}, "mean_from_the_free_atom_eV": {"r²SCAN": 2.6, "r²SCAN+rVV10": 2.02, "PBEsol": 1.75, "HSE06": 2.41, "DD-PBE0": 1.99}, "r²SCAN_lowest_sites": {"cell 1": {"from_its_crystal_eV": 6.58, "charge_correction_in_that_eV": 1.76, "film's_bonds_changed": {"broken": {"Mg–O": 3}, "made": {"Mg–O": 7}}, "neighbours_Å": "O 1.99, O 2.01, O 2.06, O 2.08", "guest's_Bader_charge_e": 1.18, "cell's_moment_μB": 0, "lowest_empty_level": {"over_the_film's_valence_edge_eV": 0.39, "share_on_the_guest": 0.41}, "atoms_within_3.6_Å_of_the_guest_xyz": "O -1.69 0.78 -0.71; O -0.72 -1.41 -1.24; O 0.50 1.56 1.24; O 1.86 -0.48 0.79; Si -2.06 -0.51 -1.72; Si 2.03 1.00 1.55; Mg -1.23 2.53 0.88; O 0.67 0.30 -3.07; Mg 0.67 -1.71 -2.89; O 2.50 -1.70 -1.92; O 2.66 1.54 -1.87"}, "cell 2": {"from_its_crystal_eV": 5.47, "charge_correction_in_that_eV": 1.36, "film's_bonds_changed": {"broken": {"Mg–O": 23, "Si–O": 1}, "made": {"Mg–O": 19, "Si–O": 1}}, "neighbours_Å": "O 1.95, O 2.00, O 2.01, O 2.14", "guest's_Bader_charge_e": 1.3, "cell's_moment_μB": 0, "lowest_empty_level": {"over_the_film's_valence_edge_eV": 0.18, "share_on_the_guest": 0.45}, "atoms_within_3.6_Å_of_the_guest_xyz": "O 0.47 1.15 1.51; O -0.50 -1.44 -1.30; O 0.32 1.41 -1.39; O -0.65 -1.72 1.10; Si -0.67 -2.71 -0.28; Si 1.95 0.75 2.16; O 2.35 -0.80 1.76; Mg -1.50 -0.38 -2.72; O -2.68 1.58 -1.20; O 0.67 -0.73 -3.37; Si 1.20 2.54 -2.19"}}}}, "doubts": ["Some of these results are doubtful; see the notes after them."], "notes_on_the_results": {"doubts": ["At charge 0 in cell 2, the film ends 0.36 eV lower in r²SCAN once the guest is taken out again, and that gain isn't counted.", "At charge +1 in cell 2, the film ends 0.34 eV lower in r²SCAN once the guest is taken out again, and that gain isn't counted.", "At charge +2 in cell 1, the program questions the state or energy in HSE06 and DD-PBE0 (changed_orbitals).", "At charge +2 in cell 1, the program questions the state or energy in HSE06 (gap_may_close).", "At charge +2, the cells' sites rank quite differently in HSE06 and DD-PBE0 than in r²SCAN, so the mean there is probably too high, and its levels unsure."]}, "run_times": ["the guest's starting places, by geometry alone, 2 runs: 8 to 9 s each on 4 vCPUs (AMD EPYC 9755).", "relaxations with a learned potential, and not DFT, 20 runs (111 atoms): 6 to 36 s each on one shared H100.", "relaxations at each charge, in r²SCAN at the searches' cutoff, in our DFT code, 2 runs (111 atoms): 125 to 143 s each on one H100.", "relaxations at each charge, in r²SCAN at the searches' cutoff, in our DFT code, 11 runs (111 atoms): 159 to 800 s each on 4 vCPUs (AMD EPYC 9755).", "single points in r²SCAN, then r²SCAN+rVV10, then PBEsol, with the search for lower states, in our DFT code, 12 runs (110 to 111 atoms): 44 to 357 s each on 8 vCPUs (AMD EPYC, AMD EPYC 9755).", "single points in HSE06, then DD-PBE0, with the search for lower states, in our DFT code, 2 runs (110 atoms): 12 s each on one H200.", "relaxations of the film with the guest taken out, in r²SCAN at the searches' cutoff, in our DFT code, 6 runs (110 atoms): 53 to 631 s each on 4 vCPUs (AMD EPYC 9755).", "single points in HSE06, then DD-PBE0, with the search for lower states, in our DFT code, 2 runs (111 atoms): 186 to 253 s each on 16 vCPUs (AMD EPYC 9755, Intel Xeon 6975P-C).", "single points in HSE06, then DD-PBE0, with the search for lower states, in our DFT code, 8 runs (111 atoms): 23 to 50 s each on one H100.", "single points in r²SCAN, with the search for lower states, in our DFT code, 5 runs (110 atoms): 47 to 235 s each on 8 vCPUs (AMD EPYC 9755).", "the free atom in r²SCAN, in our DFT code (1 atoms): 26 s on 8 vCPUs (AMD EPYC).", "the free atom in r²SCAN+rVV10, in our DFT code (1 atoms): 33 s on 8 vCPUs (AMD EPYC).", "the free atom in PBEsol, in our DFT code (1 atoms): 16 s on 8 vCPUs (AMD EPYC).", "the free atom in HSE06, in our DFT code (1 atoms): 22 s on 8 vCPUs (AMD EPYC).", "the free atom in DD-PBE0, in our DFT code (1 atoms): 44 s on 8 vCPUs (AMD EPYC 9755).", "the guest's own crystal, relaxed in r²SCAN, in our DFT code (1 atoms): 10 s on 8 vCPUs (AMD EPYC).", "the guest's own crystal, relaxed in r²SCAN+rVV10, in our DFT code (1 atoms): 11 s on 8 vCPUs (AMD EPYC).", "the guest's own crystal, relaxed in PBEsol, in our DFT code (1 atoms): 8 s on 8 vCPUs (AMD EPYC)."]}